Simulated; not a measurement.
{"formula": "SrSc2O4", "space_group": "Pnma", "property": "Seebeck coefficient against doping and temperature", "of": {"carriers": "electrons"}, "method": {"name": "Boltzmann equation at a constant relaxation time, on r²SCAN's bands with spin–orbit coupling", "program": "Our DFT code and BoltzTraP2 26.3.1", "known_error": "In our only tests with gaps over 1 eV in r²SCAN, on three oxides and TiCoSb, whose gaps reach 2.2 eV, it fell short of all 14 measured coefficients, typically by a third. Our checks add no k-points between the lines that a note describes, so a value can occasionally be off by several times what they show, above all where many bands cross near an edge, as in a supercell."}, "notes": ["Each mass is that of one parabolic band with as many electrons and the same conductivity or Seebeck coefficient.", "The values without an axis are for grains of all orientations side by side.", "While one sign of carrier conducts, the coefficient depends on how the relaxation time changes with energy, and not on its length. The second set of values has scattering in proportion to the density of states, which in doped crystals missed measurements by more, nearly always falling short, and sometimes had the wrong sign.", "The highest power factor is sought among the dopings of 10¹⁷ to 10²¹ per cm³ that give the coefficient the carriers' own sign, and leave the Fermi level within 0.5 eV of the gap.", "Doping only moves the Fermi level in the static crystal's bands, which is crude at 10²¹ per cm³. Phonon drag and polarons are left out, and whether the crystal can be so doped or so heated isn't calculated.", "The remaining notes are on the crystal's structure and ground state.", "The gap in r²SCAN is typically 20 to 30% too narrow, by our tests."], "caution": "The crystal's structure or ground state is in some doubt; see the notes after the results.", "structure": {"cell": {"a": 9.696, "b": 3.186, "c": 11.295}, "sites": [["Sr", "4c", 0.2447, 0.25, 0.1537], ["Sc", "4c", 0.0697, 0.25, 0.39], ["Sc", "4c", 0.0787, 0.25, 0.8939], ["O", "4c", 0.0745, 0.25, 0.5737], ["O", "4c", 0.2925, 0.25, 0.8403], ["O", "4c", 0.3835, 0.25, 0.5205], ["O", "4c", 0.4782, 0.25, 0.2834]], "relaxed_in": "r²SCAN", "starting_structure": "a calculated one from the Alexandria database"}, "values": {"net_doping_per_cm3": [1e+18, 1e+19, 1e+20, 1e+21], "seebeck_coefficient_microvolt_per_K": {"300 K": [-492, -296, -123, -32], "600 K": [-585, -388, -200, -62], "900 K": [-640, -442, -249, -91]}, "seebeck_coefficient_with_scattering_by_density_of_states_microvolt_per_K": {"300 K": [-444, -250, -87, -13], "600 K": [-533, -336, -151, -26], "900 K": [-584, -386, -195, -42]}, "seebeck_coefficient_by_axis_microvolt_per_K": {"a": {"300 K": [-489, -293, -120, -26], "600 K": [-580, -382, -194, -51], "900 K": [-631, -433, -240, -75]}, "b": {"300 K": [-493, -297, -125, -36], "600 K": [-587, -390, -202, -69], "900 K": [-645, -447, -255, -102]}, "c": {"300 K": [-491, -296, -123, -27], "600 K": [-584, -387, -199, -51], "900 K": [-635, -437, -244, -74]}}, "conductivity_over_relaxation_time_1e18_per_ohm_m_s": {"300 K": [0.031, 0.31, 3.0, 26], "600 K": [0.03, 0.3, 2.9, 25], "900 K": [0.028, 0.28, 2.8, 24]}, "conductivity_over_relaxation_time_by_axis_1e18_per_ohm_m_s": {"a": {"300 K": [0.017, 0.17, 1.6, 12], "600 K": [0.016, 0.16, 1.5, 12], "900 K": [0.014, 0.14, 1.4, 11]}, "b": {"300 K": [0.052, 0.52, 5.1, 45], "600 K": [0.05, 0.5, 4.9, 45], "900 K": [0.048, 0.48, 4.8, 44]}, "c": {"300 K": [0.025, 0.25, 2.4, 20], "600 K": [0.024, 0.23, 2.3, 19], "900 K": [0.022, 0.22, 2.2, 17]}}, "fermi_level_above_the_conduction_band_bottom_eV": {"300 K": [-0.08, -0.02, 0.07, 0.32], "600 K": [-0.22, -0.1, 0.04, 0.31], "900 K": [-0.38, -0.2, -0.01, 0.3]}, "conductivity_mass_in_electron_masses": {"300 K": [0.91, 0.91, 0.93, 1.1], "600 K": [0.95, 0.95, 0.97, 1.1], "900 K": [1.0, 1.0, 1.0, 1.2]}, "seebeck_mass_in_electron_masses": {"300 K": [0.99, 0.99, 1.0, 1.1], "600 K": [1.0, 1.0, 1.0, 1.1], "900 K": [1.0, 1.0, 1.0, 1.1]}, "highest_power_factor_over_relaxation_time_1e10_W_per_m_K2_s": {"300 K": 4.6, "600 K": 13, "900 K": 23}, "doping_at_that_power_factor_per_cm3": {"300 K": 9e+19, "600 K": 3e+20, "900 K": 4e+20}, "seebeck_coefficient_at_that_power_factor_microvolt_per_K": {"300 K": -128, "600 K": -132, "900 K": -144}, "gap_of_these_bands_eV": 4.01}, "ground_state": {"method": "r²SCAN", "program": "our DFT code", "energy_above_hull_meV_per_atom": 0, "magnetic_order": "none"}, "notes_on_the_results": {"notes": ["The bands have a gap of 4.01 eV, against a gap of 4.01 eV without spin–orbit coupling.", "Within 0.3 eV of their bottom, the conduction bands have minima at Γ (one valley).", "The sums count the calculated bands' states within 1.2 eV of the band edges, with BoltzTraP2's limit on the Fermi function's argument (fd._FD_XMAX) set to 60. For the second set, our script finds the mean squared velocity at each energy in bins of 0.005 meV, on up to eight randomly shifted k-meshes.", "BoltzTraP2 interpolated the bands from 495 k-points that symmetry leaves distinct, and misses further points near the edges by about 1 meV. The crystal's lattice planes lie up to 11.3 Å apart, so each k-point near a band edge was put on a line of 16 across the zone, at right angles to those planes. As a check, the sums were repeated with lines of half as many, and with a Fourier series that is smoother from one line to the next, each time with other random shifts. That changes the given tables of Seebeck coefficients and conductivities by 3% or less, with a coefficient's size taken as at least 86 μV/K and at most 500.", "The remaining notes are on the crystal's structure and ground state.", "Only estimates put some other structures of this formula higher, so one may still be lower. They rest partly on a stored DFT result in ABINIT's r²SCAN, shifted by a fit to the scale of our DFT code's r²SCAN, and partly on a structure that a learned potential relaxed, and DFT didn't."]}, "run_times": {"this_property": ["Our DFT code, r²SCAN+SOC single point with band energies, 3 runs (28 atoms, 24 k-points): from 32 s (bands at 30 k-points) to 64 s (bands at 59 k-points) on 16 vCPUs (AMD EPYC), summing to 2.4 min.", "Our DFT code, r²SCAN+SOC single point with band energies, 3 runs (28 atoms, 24 k-points): from 3.0 min to 9.7 min (both of those: bands at 125 k-points) on 16 vCPUs (Intel Xeon), summing to 17 min.", "BoltzTraP2, band interpolation and Boltzmann transport, 3 runs (28 atoms, 28 bands): from 31 s (264 irreducible k-points) to 42 s (495 irreducible k-points) on 4 vCPUs (AMD EPYC), summing to 1.8 min.", "BoltzTraP2, band interpolation and search for valleys (28 atoms, 28 bands, 125 irreducible k-points): 4 s on 4 vCPUs (AMD EPYC).", "Together these used 5.2 vCPU-hours."]}}